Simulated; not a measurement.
{"formula": "YMgInS4", "space_group": "Imma", "property": "dielectric response", "method": {"name": "r²SCAN perturbation theory, at 0 K", "program": "dft", "known_error": "In our tests against measurements, in r²SCAN, electronic permittivities of main-group and closed-shell compounds were typically 4% too high (65 crystals), and static ones under 20 were 4% off (85, mostly measured at room temperature)."}, "notes": ["In our tests on crystals that have gaps under 1.5 eV and no Pb or Bi, the electronic permittivity was up to 40% off.", "The indices and the reflectance, at normal incidence, hold well below the gap and above the vibrations, and the polarisability is by Clausius and Mossotti's relation. A single permittivity is a mean over directions, and the single index and the reflectance follow from the mean electronic permittivity. The principal indices are listed lowest first, and the birefringence is their spread.", "Tensors have x along a and y in the plane of a and b, and a Born tensor is that of the atom at its site's listed position, with a row for each direction of the field. An element's sites are numbered in the structure's order.", "The listed frequencies are harmonic, at Γ and transverse, with each degenerate set given once. Stability away from Γ wasn't calculated.", "The remaining notes are on the crystal's structure and ground state.", "The gap in r²SCAN is typically 20 to 30% too narrow, by our tests."], "caution": "Some of these results are doubtful; see the notes after them.", "values": {"static_permittivity": 12.5, "electronic_permittivity": 5.7, "ionic_permittivity": 6.84, "refractive_index": 2.39, "principal_refractive_indices": [2.365, 2.383, 2.414], "birefringence": 0.05, "reflectance_below_the_gap": 0.168, "electronic_polarisability_Å3_per_formula_unit": 23.9, "static_permittivity_tensor": [[12.4, 0, 0], [0, 12.7, 0], [0, 0, 12.5]], "electronic_permittivity_tensor": [[5.59, 0, 0], [0, 5.83, 0], [0, 0, 5.68]], "born_charges_e": [{"site": "Y", "mean": 3.81, "tensor": [[3.65, 0, 0], [0, 3.95, -0.24], [0, -0.24, 3.83]]}, {"site": "Mg", "mean": 2.37, "tensor": [[2.28, 0, 0.12], [0, 2.5, 0], [0.12, 0, 2.35]]}, {"site": "In", "mean": 3.27, "tensor": [[3.42, 0, 0], [0, 3.11, 0], [0, 0, 3.26]]}, {"site": "S1", "mean": -2.29, "tensor": [[-1.65, 0, 0], [0, -2.6, 0.75], [0, 0.61, -2.61]]}, {"site": "S2", "mean": -2.44, "tensor": [[-3.03, 0, 0.66], [0, -2.18, 0], [0.79, 0, -2.11]]}], "infrared_active_frequencies_cm-1": [70, 77, 87, 90, 91, 127, 218, 220, 220, 224, 226, 234, 249, 255, 264, 282, 302, 302, 302, 352], "permittivity_that_each_adds": [0.03, 0.02, 0.02, 0.21, 0.68, 0.12, 1.15, 0.07, 1.82, 0.08, 0.01, 0.0, 0.01, 0.0, 0.89, 0.39, 0.39, 0.52, 0.41, 0.0], "other_optical_frequencies_cm-1": [72, 92, 95, 102, 137, 158, 168, 184, 201, 212, 225, 233, 244, 253, 256, 303, 303, 313, 359], "highest_polar_longitudinal_frequency_cm-1": 380}, "structure": {"cell": {"a": 7.718, "b": 7.772, "c": 10.917}, "sites": [["Y", "4a", 0, 0, 0], ["Mg", "4c", 0.25, 0.25, 0.25], ["In", "4e", 0, 0.25, 0.6317], ["S", "8h", 0, 0.0213, 0.2485], ["S", "8i", 0.2446, 0.25, 0.0089]], "relaxed_in": "r²SCAN", "starting_structure": "a calculated one from the Alexandria database"}, "ground_state": {"method": "r²SCAN", "program": "dft", "energy_above_hull_meV_per_atom": 28, "magnetic_order": "none"}, "notes_on_the_results": {"notes": ["The k-mesh may be coarse for the vibrations. It wasn't refined further, since a small error in their forces would change the static permittivity by under 4%.", "The least direct gap is only 1.20 eV in r²SCAN, whose gaps are usually too narrow, so the electronic permittivity and the figures that grow with it may be too large. In our tests r²SCAN's ε∞ was 7% above measurement in GaAs, but 29% in Cu₂O, whose band edge has d states.", "Of the 6.84 that the ions add to the mean permittivity, 1.82 comes from the vibration at 220 cm⁻¹ (kinetic energy 59% S and 32% Y), 1.15 from that at 218 cm⁻¹ (46% S, 38% Y and 15% Mg) and 0.89 from that at 264 cm⁻¹ (70% Mg and 24% S). The lowest vibration that adds 0.1 or more is at 90 cm⁻¹ (40% In, 26% S and 25% Y), and adds 0.21. The polar vibrations' mean frequency, weighted by what each adds and taken over inverse squares, is 178 cm⁻¹. That leaves out those under 90 cm⁻¹, which together add only 0.07.", "The lowest optical vibration's kinetic energy is 66% Y and 23% S, and the highest one's 100% S.", "The structure's symmetry forbids piezoelectricity."]}, "run_times": {"this_property": ["r²SCAN DFPT Γ-point phonons, permittivity and Born charges with their ground state (14 atoms, 4×4×4 k-mesh, 5×5×5 k-mesh for the density and further k-points of its own for the field's response): 68 s on 16 vCPUs (AMD EPYC)."]}}